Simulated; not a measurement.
{"formula": "LaSiP3", "space_group": "P2_1/c", "property": "orbital make-up of the electronic states", "method": {"name": "r²SCAN, with Löwdin's projections of the states", "program": "our DFT code", "known_error": "In our tests on 61 crystals, our DFT code and VASP agreed within 0.05 eV on a centre and 1 point on a share nine times in ten, but another choice of orbitals often changes a share by 10 to 60% of itself, and typically moves a centre by 0.1 eV, or by 0.3 for an early metal's d and 0.7 for a metal's p."}, "notes": ["Our DFT code projects the states on free atoms' orbitals, made orthogonal by Löwdin's method, and our own script averages over energy, so counts and shares are approximate.", "A shell's centre is the mean energy of the middle 80% of its filled states, over all its element's atoms, and its marks are the means around their 10% and 90% points. Its count includes its share of the bonds, so a formally empty shell has one too.", "Energies are from the valence-band top, and states are counted down to −12 eV, or −17 for La 5d, Si 3p and P 3p. A shell may have gaps between its marks, so its centre is a mean and needn't be a level. Weight in a distant band can pull a mark far out, and the centre too.", "The shares of the highest filled and the lowest empty state are means over any states that are degenerate with them. Those within 0.3 eV can differ, since a flatter band nearby can outweigh that state.", "The rest of the states lies in shells that aren't named, such as most elements' outer s, or in no orbital, as between the atoms. Most metals' empty p shells aren't projected on, so their neighbours' counts and shares take in part of that weight.", "The d shell of La is wide enough to take in part of the neighbours' states, so its weight in the filled states can be too high.", "The f shell of La is empty in the free atom, so its count is mixed in from other states, and its weight in the filled states depends much on the projection.", "r²SCAN puts the empty f levels of La too low, so their share of the lowest empty states can be too high."], "values": {"filled_shells": {"La 5d": {"electrons_per_atom": 1.9, "centre_eV": -2.9, "lower_mark_eV": null, "upper_mark_eV": -0.8}, "La 4f": {"electrons_per_atom": 0.2, "centre_eV": -1.47, "lower_mark_eV": -4.9, "upper_mark_eV": -0.3}, "Si 3p": {"electrons_per_atom": 2.4, "centre_eV": null, "lower_mark_eV": null, "upper_mark_eV": -2.0}, "P 3p": {"electrons_per_atom": 3.7, "centre_eV": -2.98, "lower_mark_eV": -7.6, "upper_mark_eV": -0.8}}, "shares_within_0.3_eV_of_the_valence_band_top_percent": {"P 3p": 73, "La 5d": 12, "La 4f": 5, "Si 3p": 4, "the rest": 7}, "shares_within_0.3_eV_of_the_conduction_band_bottom_percent": {"La 5d": 38, "P 3p": 24, "Si 3p": 10, "La 4f": 6, "the rest": 22}, "shares_of_the_highest_filled_state_percent": {"P 3p": 71, "La 5d": 13, "Si 3p": 6, "La 4f": 4, "the rest": 6}, "shares_of_the_lowest_empty_state_percent": {"La 5d": 53, "P 3p": 16, "Si 3p": 10, "La 4f": 7, "the rest": 15}}, "structure": {"cell": {"a": 4.359, "b": 12.879, "c": 7.903, "beta": 93.63}, "sites": [["La", "4e", 0.1723, 0.1877, 0.0402], ["Si", "4e", 0.4724, 0.5542, 0.8199], ["P", "4e", 0.1601, 0.058, 0.4556], ["P", "4e", 0.3213, 0.71, 0.743], ["P", "4e", 0.3321, 0.526, 0.3986]], "relaxed_in": "r²SCAN", "starting_structure": "a calculated one from the Open Quantum Materials Database"}, "ground_state": {"method": "r²SCAN", "program": "our DFT code", "energy_above_hull_meV_per_atom": 5, "magnetic_order": "none"}, "notes_on_the_results": {"notes": ["Part of Si 3p lies far down, among the s bands, which pull its lower mark down to −11.5 eV, and can pull its centre too, which comes out at −5.53 eV, so neither is given as a value.", "Part of La 5d lies far down, among the s bands, which pull its lower mark down to −9.4 eV, so that isn't given as a value.", "The remaining notes are on the crystal's structure and ground state.", "The crystal lies 5 meV per atom above another structure of this formula, one from the Materials Project in space group Pna2_1.", "At its size, the gap in r²SCAN is typically 20 to 40% too narrow, by our tests, and can be under half the real one."]}, "run_times": {"this_property": ["Our DFT code, r²SCAN single point with density of states (20 atoms, 84 k-points, 455-point k-mesh for the density of states): 1.7 min on 16 vCPUs (Intel Xeon)."]}}